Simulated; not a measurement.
{"formula": "GdCuAl3", "space_group": "I4mm", "property": "magnetic ground state among collinear orders", "method": {"name": "r²SCAN", "program": "dft", "known_error": "On compounds whose moments are Gd's in our tests, it told rightly whether a magnet has a net moment or is an antiferromagnet in 74 of 88, and gave a net moment to 14 of the 68 antiferromagnets. Its competing phases and elements may have used one too. Put on one zero, their energies agreed within 0.13 meV per atom in nine of ten, but about one magnetic run in fifty ended in another state."}, "notes": ["The moments are spins alone, and a site's is that within a sphere whose radius is about 0.4 of its atom's shortest bond.", "r²SCAN can choose the wrong magnetic order in a metal."], "caution": "Some of these results are doubtful; see the notes after them.", "structure": {"cell": {"a": 4.148, "c": 10.612}, "sites": [["Gd", "2a", 0, 0, 0], ["Cu", "2a", 0, 0, 0.3716], ["Al", "2a", 0, 0, 0.5925], ["Al", "4b", 0, 0.5, 0.2517]], "relaxed_in": "r²SCAN", "starting_structure": "a calculated one from the Materials Project"}, "values": {"magnetic_order": "antiferromagnetic", "kind_of_order_is_decided_in_this_method": false, "net_moment_μB_per_formula_unit": 0.0, "site_moments_μB": {"Gd": [7.13, -7.13]}, "list_of_orders": [{"order": "parallel spins", "energy_meV_per_magnetic_atom": 0}, {"order": "the ground state's order (spins opposed in half of the Gd–Gd pairs at 4.15 Å and half at 6.06 Å)", "energy_meV_per_magnetic_atom": 0.6}, {"order": "spins opposed in all of the Gd–Gd pairs at 4.15 Å and half at 6.06 Å", "energy_meV_per_magnetic_atom": 4.1}, {"order": "spins opposed in none of the Gd–Gd pairs at 4.15 Å and all at 6.06 Å", "energy_meV_per_magnetic_atom": 5.9}]}, "ground_state": {"method": "r²SCAN", "program": "dft", "energy_above_hull_meV_per_atom": 0}, "notes_on_the_results": {"notes": ["By their coarse meshes of k-points, the list's energies can be several meV off.", "The magnetic order is undecided, since the lowest states are too close to rank with confidence. One of them has a net moment of 7.1 μB per formula unit, and the values are for another. Spins are opposed in half of the Gd–Gd pairs at 4.15 Å and in all at 5.87 Å. The spins form alternating (101) layers, 3.9 Å apart.", "This is the lowest state found from four collinear starts. The list's distances and energies, per Gd, are from rougher runs with fewer k-points, on the structure relaxed from parallel spins. With the full k-points, and relaxed only where that promised a gain, this state lies 1.3 meV per Gd below parallel spins. Relaxing this order promised next to no gain, so its structure is the one to which the parallel start relaxed."]}}